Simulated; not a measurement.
{"formula": "Ba5As2O2", "space_group": "Ima2", "property": "piezoelectric response", "method": {"name": "r²SCAN+rVV10, from the Berry phases and stresses of strained cells, the Born charges and the vibrations at Γ, at 0 K, with the response to a field in r²SCAN", "program": "dft", "known_error": "In our tests of r²SCAN on three crystals like wurtzite, d₃₃ was 2 to 20% from the measured one, and a soft crystal's coefficients, or those whose electrons' and atoms' parts largely cancel, can be much further off."}, "notes": ["The coefficients are the independent ones of one domain, in Voigt's notation, with x along a and y in the plane of a and b. e is for a held strain, and d for a free crystal. Both change sign in the inverted crystal.", "The remaining notes are on the crystal's structure and ground state.", "The gap in r²SCAN+rVV10 is typically 20 to 30% too narrow, by our tests."], "structure": {"cell": {"a": 20.949, "b": 7.514, "c": 7.258}, "sites": [["Ba", "4b", 0.25, 0.1224, 0], ["Ba", "8c", 0.0109, 0.2456, 0.1398], ["Ba", "8c", 0.1413, 0.5526, 0.9161], ["As", "8c", 0.1092, 0.5158, 0.3832], ["O", "4a", 0, 0, 0.3949], ["O", "4b", 0.25, 0.0694, 0.3518]], "relaxed_in": "r²SCAN+rVV10", "starting_structure": "a calculated one from the Open Quantum Materials Database"}, "values": {"largest_longitudinal_e_C_per_m2": 0.74, "largest_longitudinal_d_pC_per_N": 21.7, "largest_shear_d_pC_per_N": 31.0, "size_of_hydrostatic_d_pC_per_N": 0.8, "largest_longitudinal_g_mV_m_per_N": 105, "largest_thickness_coupling_k2_percent": 4.5, "largest_shear_thickness_coupling_k2_percent": 7.3, "largest_clamped_film_e31f_C_per_m2": 0.87, "largest_harvesting_figure_GPa": 4.0, "e_C_per_m2": {"e15": -0.13, "e24": -0.12, "e31": -0.52, "e32": -0.19, "e33": 0.74}, "d_pC_per_N": {"d15": -8.5, "d24": -5.2, "d31": -16.3, "d32": -4.6, "d33": 21.7}, "elastic_constants_GPa": {"C11": 62.4, "C12": 37.2, "C13": 31.1, "C22": 60.8, "C23": 32.0, "C33": 64.0, "C44": 23.5, "C55": 15.9, "C66": 19.5}}, "ground_state": {"method": "r²SCAN+rVV10", "program": "dft", "energy_above_hull_meV_per_atom": 21, "magnetic_order": "none"}, "notes_on_the_results": {"notes": ["The longitudinal e is largest in size along c, at +0.74 C/m². Of that, −0.16 comes from the electrons with the atoms held, and +0.90 from the atoms' shifts, to which the vibration at 89 cm⁻¹ (72% As and 27% Ba, by kinetic energy) gives +0.49.", "A plate's most nearly longitudinal thickness vibration has a coupling k² of up to 4.5%, with the plate's normal along c. Along it, the static permittivity with the cell held is 20.4, and the stiffness against stretching is 64 GPa. A shear thickness vibration's k² is up to 7.3%, with the normal along (x, y, z) = (0.54, 0.00, 0.84). Its motion is along (x, y, z) = (0.85, 0.00, −0.53), with an e of 0.50 C/m² in size and a stiffness at zero field of 16.1 GPa. The static permittivity along that normal is 22.7.", "In a film that its substrate holds in the plane, the transverse coefficient e₃₁,f, which is the charge on its faces for a stretch in the plane, is up to 0.87 C/m² in size, with the film's normal along c. With that normal, e₃₁,f is −0.87 C/m² for a stretch along (x, y, z) = (1.00, 0.00, 0.00), against −0.56 for one across that. Of the −0.87, +0.14 comes from the electrons with the atoms held, and −1.01 from the atoms' shifts. The harvesting figure e₃₁,f²/ε is up to 4.0 GPa, with the normal along c, where the film's relative permittivity is 21.4.", "In size, the largest longitudinal d is 21.7 pC/N, along c. The largest voltage coefficient g of a plate with electrodes on its faces, which is d over the free crystal's permittivity, both along its normal, is 105 mV m/N, along c. The largest shear coefficient of any cut is 31.0 pC/N in size, with the field along (x, y, z) = (0.55, 0.00, 0.83), and the shear in a plane that contains the field. The hydrostatic coefficient, which is the polarisation that an equal pressure on all sides gives, is 0.8 pC/N in size. For a field along the polar axis, in whichever sense gives the larger result, the least of the three principal strain coefficients is −16.3 pC/N."]}, "run_times": {"this_property": ["r²SCAN+rVV10 finite-difference Γ-point phonons with their ground state (18 atoms, 36 k-points): 4.3 min on 16 vCPUs (Intel Xeon).", "r²SCAN DFPT permittivity and Born charges with their ground state (18 atoms, 36 k-points, 144-point k-mesh for the density and further k-points of its own for the field's response): 4.3 min on 16 vCPUs (Intel Xeon).", "r²SCAN+rVV10 single point with Berry-phase polarisation, 7 runs (18 atoms, 5×5×5 k-mesh): 14 to 60 s each on 16 vCPUs, summing to 3.1 min.", "Together these used 3.2 vCPU-hours."]}}